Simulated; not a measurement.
{"formula": "Ca3WO6", "space_group": "P2_1/c", "property": "relaxed structure and ground state", "method": {"name": "r²SCAN+D4", "program": "dft", "in_general": "The crystal is relaxed with density functional theory in a plane-wave PAW code, using r²SCAN+D4, with spin. That is r²SCAN, a meta-GGA functional, with the D4 correction for dispersion forces. DFT starts from a learned potential's guess (PET-MAD or PET-OMat) where that lies near the starting structure, and from the starting structure too where the guess goes far. A few collinear magnetic orders are tried wherever a moment survives, and the relaxation keeps the starting symmetry unless such an order lowers it. All this is at 0 K, for perfectly ordered crystals, without zero-point energy, spin–orbit coupling or a Hubbard U. D4 adds an attraction between pairs of atoms, whose strength goes by their elements, their numbers of neighbours and their estimated charges, and a term for triples. For many elements the pairs' strength can change abruptly with the number of neighbours, which put steps of up to 40 meV per atom in the energies of their measured crystals as we scaled the cells. Such steps turned up with Be, Na, Mg, K, Ca, Cr, Mn, Fe, Co, Ni, Rb, Sr, Tc, Ru, Pd, In, Sn, Cs, Ba, Eu, Re, Os, Tl and Pb, though seldom with some of them. Smaller ones, of up to about 7 meV per atom, also turned up with some of the other elements, most often Mo and W."}, "notes": ["The dispersion term of r²SCAN+D4 can change abruptly with an atom's number of neighbours. As we scaled measured crystals' cells, this put steps of up to 25 meV per atom in the energies of some with Ca. We didn't check this crystal or its elements' references for such a step. One could make its cell and energy wrong."], "values": {"volume_Å3_per_atom": 12.74, "density_g_per_cm3": 5.21, "formation_energy_eV_per_atom": -3.092, "band_gap_eV": 3.64, "least_direct_gap_eV": 3.87, "magnetic_order": "none"}, "structure": {"cell": {"a": 5.514, "b": 5.801, "c": 9.666, "beta": 124.47}, "sites": [["Ca", "2a", 0, 0, 0], ["Ca", "4e", 0.2266, 0.0589, 0.7433], ["W", "2d", 0.5, 0, 0.5], ["O", "4e", 0.1651, 0.1756, 0.4492], ["O", "4e", 0.2608, 0.7245, 0.4279], ["O", "4e", 0.3913, 0.0545, 0.275]], "relaxed_in": "r²SCAN+D4", "starting_structure": "a measured one from the Crystallography Open Database", "before_relaxation": {"space_group": "P2_1/c", "cell": {"a": 5.552, "b": 5.81, "c": 9.728, "beta": 124.61}, "sites": [["Ca", "2a", 0, 0, 0], ["Ca", "4e", 0.2294, 0.0569, 0.7442], ["W", "2d", 0.5, 0, 0.5], ["O", "4e", 0.1676, 0.1755, 0.4505], ["O", "4e", 0.2641, 0.7248, 0.4306], ["O", "4e", 0.387, 0.0526, 0.2746]]}}, "measured": ["Measured at an unlisted temperature: a = 5.552 Å, b = 5.810 Å, c = 9.728 Å and β = 124.61° (Day et al., Journal of Solid State Chemistry, 2011; COD 1563081). The relaxed volume is 1.3% smaller. In the measured cell, the relaxed fractional coordinates put every atom within 0.03 Å of its measured place."], "notes_on_the_results": {"notes": ["Relaxed Ca₃WO₆: space group P2_1/c, 20 atoms in the primitive cell, 12.74 Å³ per atom, 5.21 g/cm³", "Neighbours: Ca1 has 6 O (2 at 2.26, 2 at 2.31 and 2 at 2.32 Å) [CaO₆ octahedron, angles 85 to 95°]. Ca2 has 8 O at 2.31 to 2.97 Å [1 more O at 3.37 Å]. W has 6 O (2 at 1.91 and 4 at 1.93 Å) [WO₆ octahedron]. O1 has 1 W at 1.91 Å and 4 Ca (2 at 2.26 to 2.33 and 2 at 2.69 to 2.75 Å). O2 has 1 W at 1.93 Å and 4 Ca (3 at 2.32 to 2.55 and 1 at 2.97 Å). O3 has 1 W at 1.93 Å and 3 Ca (2 at 2.31 and 1 at 2.37 Å). The shortest Ca–Ca distance is 3.21 Å and Ca–W 3.28 Å.", "Formation energy: −3.092 eV per atom, from fcc Ca (space group Fm-3m), bcc W (space group Im-3m) and O₂ molecules.", "Magnetism: no moments survive from a start with parallel spins.", "Band gap (r²SCAN+D4): 3.64 eV, indirect, from the zone-boundary point k = (0.5, 0, 0) to Γ. The least direct gap is 3.87 eV, at Γ. Here k is in the reciprocal axes of the conventional cell."]}, "run_times": {"this_calculation": ["r²SCAN+D4 single point (20 atoms, 36 k-points, spin-polarised): 15 s on 4 vCPUs (AMD EPYC).", "r²SCAN+D4 single point (20 atoms, 150 k-points): 7 s on 16 vCPUs (AMD EPYC).", "r²SCAN+D4 relaxation (20 atoms, 36 k-points, 5 steps): 6 s on 16 vCPUs (AMD EPYC).", "r²SCAN+D4 single point with band energies, 2 runs (20 atoms, 36 k-points): 16 s (bands at 51 k-points) and 26 s (bands at 97 k-points) on 16 vCPUs (Intel Xeon).", "r²SCAN+D4 single point with band energies (20 atoms, 36 k-points, bands at 10 k-points): 8 s on 4 vCPUs (AMD EPYC).", "Together these used 16 vCPU-minutes."]}}